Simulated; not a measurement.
{"formula": "Ca2GaNbO6", "space_group": "C2/m", "property": "infrared spectrum", "method": {"name": "r²SCAN, from the harmonic vibrations at Γ and the Born charges", "program": "dft", "known_error": "In our tests of r²SCAN on 200 measured infrared and Raman lines of 41 crystals, half of the frequencies were within 1.6% and nine in ten within 7%, soft ones worst, but no intensity was compared with a measurement."}, "notes": ["By symmetry, the optical modes are 7Ag + 5Bg, seen in Raman spectra alone; and 6Au + 9Bu, seen in infrared spectra alone.", "Only a few kinds of bond are examined in naming a mode's motion, so it may also stretch others.", "The lines are at their harmonic, transverse frequencies. Stability away from Γ wasn't calculated. Intensities are areas, averaged over directions and for a mole of the formula as it's written. A relative one has the largest as 100, and is null where symmetry forbids the line. Brackets give the direction of the field that is absorbed. Only the main shares of the kinetic energy are given.", "The remaining notes are on the crystal's structure and ground state.", "In a wide-gap oxide of Ti, V, Nb, Ta, Mo or W, the gap in r²SCAN is typically 0 to 15% below the measured edge of absorption, by our tests."], "values": {"infrared_active_lines": 15, "strongest_line_cm-1": 264, "its_intensity_km_per_mol": 1810, "total_intensity_km_per_mol": 11681, "highest_polar_longitudinal_frequency_cm-1": 788, "lines": [{"frequency_cm-1": 92, "symmetry": "Bg", "relative_intensity": null, "raman_active": true, "kinetic_energy": "O 99%"}, {"frequency_cm-1": 105, "symmetry": "Bg", "relative_intensity": null, "raman_active": true, "kinetic_energy": "O 66%, Ca 34%"}, {"frequency_cm-1": 110, "symmetry": "Au (∥ b)", "relative_intensity": 50, "raman_active": false, "kinetic_energy": "Ca 50%, O 48%"}, {"frequency_cm-1": 190, "symmetry": "Bu (⊥ b)", "relative_intensity": 48, "raman_active": false, "kinetic_energy": "Ca 71%, O 21%"}, {"frequency_cm-1": 198, "symmetry": "Bg", "relative_intensity": null, "raman_active": true, "kinetic_energy": "Ca 63%, O 37%"}, {"frequency_cm-1": 202, "symmetry": "Ag", "relative_intensity": null, "raman_active": true, "kinetic_energy": "Ca 100%"}, {"frequency_cm-1": 213, "symmetry": "Bu (⊥ b)", "relative_intensity": 70, "raman_active": false, "kinetic_energy": "Ga 55%, O 30%"}, {"frequency_cm-1": 225, "symmetry": "Ag", "relative_intensity": null, "raman_active": true, "kinetic_energy": "Ca 84%, O 16%"}, {"frequency_cm-1": 235, "symmetry": "Au (∥ b)", "relative_intensity": 34, "raman_active": false, "kinetic_energy": "O 40%, Ga 37%, Ca 17%"}, {"frequency_cm-1": 236, "symmetry": "Bu (⊥ b)", "relative_intensity": 14, "raman_active": false, "kinetic_energy": "Ca 55%, Ga 22%"}, {"frequency_cm-1": 255, "symmetry": "Au (∥ b)", "relative_intensity": 30, "raman_active": false, "kinetic_energy": "O 90%"}, {"frequency_cm-1": 264, "symmetry": "Bu (⊥ b)", "relative_intensity": 100, "raman_active": false, "kinetic_energy": "O 46%, Ga 28%"}, {"frequency_cm-1": 292, "symmetry": "Au (∥ b)", "relative_intensity": 22, "raman_active": false, "kinetic_energy": "O 89%"}, {"frequency_cm-1": 304, "symmetry": "Ag", "relative_intensity": null, "raman_active": true, "kinetic_energy": "O 84%, Ca 16%"}, {"frequency_cm-1": 325, "symmetry": "Au (∥ b)", "relative_intensity": 8, "raman_active": false, "kinetic_energy": "Nb 59%, Ga 33%"}, {"frequency_cm-1": 332, "symmetry": "Bu (⊥ b)", "relative_intensity": 36, "raman_active": false, "kinetic_energy": "Nb 44%, O 40%, Ga 16%"}, {"frequency_cm-1": 344, "symmetry": "Bu (⊥ b)", "relative_intensity": 23, "raman_active": false, "kinetic_energy": "Nb 52%, Ga 30%, O 15%"}, {"frequency_cm-1": 366, "symmetry": "Bu (⊥ b)", "relative_intensity": 29, "raman_active": false, "kinetic_energy": "O 88%"}, {"frequency_cm-1": 432, "symmetry": "Bg", "relative_intensity": null, "raman_active": true, "kinetic_energy": "O 98%"}, {"frequency_cm-1": 452, "symmetry": "Ag", "relative_intensity": null, "raman_active": true, "kinetic_energy": "O 100%"}, {"frequency_cm-1": 470, "symmetry": "Ag", "relative_intensity": null, "raman_active": true, "kinetic_energy": "O 100%"}, {"frequency_cm-1": 535, "symmetry": "Ag", "relative_intensity": null, "raman_active": true, "kinetic_energy": "O 100%", "motion": "stretches Nb–O and Ga–O"}, {"frequency_cm-1": 546, "symmetry": "Bg", "relative_intensity": null, "raman_active": true, "kinetic_energy": "O 100%", "motion": "stretches Nb–O and Ga–O"}, {"frequency_cm-1": 583, "symmetry": "Bu (⊥ b)", "relative_intensity": 59, "raman_active": false, "kinetic_energy": "O 96%", "motion": "stretches Nb–O and Ga–O"}, {"frequency_cm-1": 594, "symmetry": "Au (∥ b)", "relative_intensity": 69, "raman_active": false, "kinetic_energy": "O 97%", "motion": "stretches Nb–O and Ga–O"}, {"frequency_cm-1": 635, "symmetry": "Bu (⊥ b)", "relative_intensity": 55, "raman_active": false, "kinetic_energy": "O 97%", "motion": "stretches Nb–O and Ga–O"}, {"frequency_cm-1": 827, "symmetry": "Ag", "relative_intensity": null, "raman_active": true, "kinetic_energy": "O 100%", "motion": "stretches Nb–O and Ga–O"}]}, "structure": {"cell": {"a": 9.423, "b": 5.478, "c": 5.475, "beta": 125.27}, "sites": [["Ca", "4i", 0.2511, 0, 0.7659], ["Ga", "2a", 0, 0, 0], ["Nb", "2d", 0, 0.5, 0.5], ["O", "4i", 0.2507, 0, 0.3411], ["O", "8j", 0.0492, 0.2491, 0.7998]], "relaxed_in": "r²SCAN", "starting_structure": "a calculated one from the Alexandria database"}, "ground_state": {"method": "r²SCAN", "program": "dft", "energy_above_hull_meV_per_atom": 18, "magnetic_order": "none"}, "notes_on_the_results": {"notes": ["The Born charges, as means over directions and each element's atoms, are 2.47 for Ca, 4.17 for Ga, 6.54 for Nb and −2.61 for O. A line's dipole needn't follow from the mean Born charges, since their principal values run from −4.12 to −1.73 for O."]}, "run_times": {"this_property": ["r²SCAN DFPT Γ-point phonons, permittivity and Born charges with their ground state (10 atoms, 72 k-points, further k-points of its own for the field's response): 37 s on 16 vCPUs (AMD EPYC)."]}}